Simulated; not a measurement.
{"formula": "Mg3PtGa3", "space_group": "C2/m", "property": "electric field gradients and quadrupole couplings", "method": {"name": "r²SCAN", "program": "dft", "known_error": "These runs use's own PAW data, which differ from the ground state's."}, "notes": ["The gradients are for atoms at rest. Vzz is the tensor's principal value of largest size. A coupling is the size of eQVzz/h, for the isotope's tabulated quadrupole moment Q (Stone, IAEA, INDC(NDS)-0833, 2021). A site's number counts its element's sites in the structure's order.", "Spin–orbit coupling is left out, which can move the gradients at and beside Pt. In our tests it moved some heavy elements' by next to nothing, and Bi's in Bi₂Se₃ by over half.", "We haven't compared a gradient at Pt with measurement, so the known error doesn't cover it."], "caution": "Some of these results are doubtful; see the notes after them.", "values": {"sites": {"Mg1": {"Vzz_1e21_V_per_m2": -1.95, "asymmetry": 0.59, "isotope": "25Mg", "quadrupole_coupling_size_MHz": 9.39, "highest_NQR_line_MHz": 2.66}, "Mg2": {"Vzz_1e21_V_per_m2": -0.94, "asymmetry": 0.74, "isotope": "25Mg", "quadrupole_coupling_size_MHz": 4.54, "highest_NQR_line_MHz": 1.25}, "Mg3": {"Vzz_1e21_V_per_m2": -0.83, "asymmetry": 0.53, "isotope": "25Mg", "quadrupole_coupling_size_MHz": 3.99, "highest_NQR_line_MHz": 1.14}, "Pt": {"Vzz_1e21_V_per_m2": 19.8, "asymmetry": 0.9, "Vzz_axis": "along b"}, "Ga1": {"Vzz_1e21_V_per_m2": -6.01, "asymmetry": 0.63, "isotope": "69Ga", "quadrupole_coupling_size_MHz": 24.8, "highest_NQR_line_MHz": 13.2}, "Ga2": {"Vzz_1e21_V_per_m2": 8.01, "asymmetry": 0.27, "isotope": "69Ga", "quadrupole_coupling_size_MHz": 33.1, "highest_NQR_line_MHz": 16.8}, "Ga3": {"Vzz_1e21_V_per_m2": 9.96, "asymmetry": 0.7, "isotope": "69Ga", "quadrupole_coupling_size_MHz": 41.2, "highest_NQR_line_MHz": 22.2}}}, "structure": {"cell": {"a": 9.996, "b": 3.472, "c": 15.131, "beta": 105.15}, "sites": [["Mg", "4i", -0.0027, 0, 0.3673], ["Mg", "4i", 0.125, 0, 0.924], ["Mg", "4i", 0.248, 0, 0.2323], ["Pt", "4i", 0.2837, 0, 0.6329], ["Ga", "4i", 0.354, 0, 0.4768], ["Ga", "4i", 0.3958, 0, 0.9264], ["Ga", "4i", 0.4832, 0, 0.78]], "relaxed_in": "r²SCAN", "starting_structure": "a calculated one from the Alexandria database"}, "ground_state": {"method": "r²SCAN", "program": "dft", "energy_above_hull_meV_per_atom": 39, "magnetic_order": "none"}, "notes_on_the_results": {"notes": ["By Löwdin's projections in the DFT code, Pt's d orbitals hold 9.21 electrons, and dxy + dx²−y² − (dxz + dyz)/2 − dz² is −0.05, with z along the axis of Vzz. These counts move charge from anions to cations, so they compare only between sites with like neighbours, and to about 0.03 electron. A positive imbalance makes Vzz more positive, but uneven p orbitals, which aren't counted, often outweigh it.", "The gradient at Pt is what is left of large parts that cancel.", "At Mg1, Mg2, Mg3, Ga1, Ga2 and Ga3, a coarser mesh of k-points may change the gradient by up to a quarter, or by 0.04 × 10²¹ V/m² where it is small.", "Where the asymmetry is near 1, Vzz's sign and axis say little."]}, "run_times": {"this_property": ["r²SCAN single point with electric field gradients (14 atoms, 864 k-points): 3.8 min on 16 vCPUs (Intel Xeon).", "r²SCAN single point with electric field gradients on a coarser k-mesh as a check (14 atoms, 405 k-points): 2.0 min on 4 vCPUs (Intel Xeon).", "r²SCAN single point (14 atoms, 405 k-points): 23 s on 16 vCPUs (AMD EPYC).", "Together these used 75 vCPU-minutes."]}}